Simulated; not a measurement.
{"formula": "Nd4Mg7Ge6", "space_group": "C2/m", "property": "electric field gradients and quadrupole couplings", "method": {"name": "r²SCAN", "program": "our DFT code", "known_error": "In our tests on 74 crystals, 83 quadrupole couplings of various elements lay typically 10% from the measured ones, and within 25% four times in five, though small ones can be far off."}, "notes": ["The gradients are for atoms at rest. Vzz is the tensor's principal value of largest size. A coupling is the size of eQVzz/h, for the isotope's tabulated quadrupole moment Q (Stone, IAEA, INDC(NDS)-0833, 2021). A site's number counts its element's sites in the structure's order.", "In our tests on five metals of lanthanides with 4f in the core, each relaxed in both codes, our DFT code's and VASP's gradients at atoms other than the lanthanide and Pt differed by up to a quarter, and small ones and their asymmetries by more.", "Any hyperfine field from the 4f moments of Nd is left out.", "The remaining notes are on the crystal's structure and ground state.", "Nd is calculated as trivalent, with its 4f electrons held in the core, so their moment and levels are left out. Its PAW file is pslibrary's, regenerated with an added f projector that was set by agreement with VASP."], "caution": "Some of these results are doubtful; see the notes after them.", "values": {"sites": {"Nd1": {"Vzz_1e21_V_per_m2": null}, "Nd2": {"Vzz_1e21_V_per_m2": null}, "Mg1": {"Vzz_1e21_V_per_m2": 1.43, "asymmetry": 0.29, "Vzz_axis": "at 81° to its shortest bond (to Ge)", "isotope": "25Mg", "quadrupole_coupling_size_MHz": 6.89, "highest_NQR_line_MHz": 2.04}, "Mg2": {"Vzz_1e21_V_per_m2": 1.56, "asymmetry": 0.62, "Vzz_axis": "at 89° to its shortest bond (to Ge)", "isotope": "25Mg", "quadrupole_coupling_size_MHz": 7.53, "highest_NQR_line_MHz": 2.12}, "Mg3": {"Vzz_1e21_V_per_m2": -0.33, "asymmetry": 0.65, "Vzz_axis": "along a (towards a neighbouring Ge)", "isotope": "25Mg", "quadrupole_coupling_size_MHz": 1.59, "highest_NQR_line_MHz": 0.446}, "Mg4": {"Vzz_1e21_V_per_m2": -1.27, "asymmetry": 0.82, "Vzz_axis": "towards a neighbouring Ge", "isotope": "25Mg", "quadrupole_coupling_size_MHz": 6.13, "highest_NQR_line_MHz": 1.67}, "Ge1": {"Vzz_1e21_V_per_m2": 5.1, "asymmetry": 0.77, "isotope": "73Ge", "quadrupole_coupling_size_MHz": 24.1, "highest_NQR_line_MHz": 3.82}, "Ge2": {"Vzz_1e21_V_per_m2": -5.26, "asymmetry": 0.89, "isotope": "73Ge", "quadrupole_coupling_size_MHz": 24.9, "highest_NQR_line_MHz": 3.88}, "Ge3": {"Vzz_1e21_V_per_m2": 4.57, "asymmetry": 0.19, "isotope": "73Ge", "quadrupole_coupling_size_MHz": 21.7, "highest_NQR_line_MHz": 3.6}}}, "structure": {"cell": {"a": 16.669, "b": 4.414, "c": 12.518, "beta": 122.35}, "sites": [["Nd", "4i", 0.1304, 0, 0.3405], ["Nd", "4i", 0.233, 0, 0.1124], ["Mg", "2a", 0, 0, 0], ["Mg", "4i", 0.1893, 0, 0.6545], ["Mg", "4i", 0.4386, 0, 0.1038], ["Mg", "4i", 0.4601, 0, 0.3611], ["Ge", "4i", 0.1077, 0, 0.8111], ["Ge", "4i", 0.3515, 0, 0.4749], ["Ge", "4i", 0.3793, 0, 0.848]], "relaxed_in": "r²SCAN", "starting_structure": "a calculated one from the Materials Project"}, "ground_state": {"method": "r²SCAN", "program": "our DFT code", "energy_above_hull_meV_per_atom": 0, "magnetic_order_without_4f_moments": "none"}, "notes_on_the_results": {"notes": ["In 10²¹ V/m², Vzz comes out as −2.94 (asymmetry 0.96) at Nd1 and +6.62 (asymmetry 0.19) at Nd2. That isn't given as a value, since the 4f electrons are frozen as a round shell, which leaves out their own gradient.", "At Ge1, Ge2 and Ge3, a coarser mesh of k-points may change the gradient by up to a quarter, or by 0.04 × 10²¹ V/m² where it is small.", "Where the asymmetry is near 1, Vzz's sign and axis say little."]}, "run_times": {"this_property": ["Our DFT code, r²SCAN single point with electric field gradients, 2 runs (17 atoms): 20 s (240 k-points) and 34 s (480 k-points) on 16 vCPUs (AMD EPYC)."]}}